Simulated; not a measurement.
{"formula": "Rb2ZnBr4", "space_group": "Pnma", "property": "phonon spectrum", "method": {"name": "harmonic phonons by finite displacements in r²SCAN+rVV10", "program": "Our DFT code for the forces and phonopy 4.13 for the interpolation, with our own scripts for the force constants and sums", "known_error": "In our tests of r²SCAN, 11 of 136 crystals with a measured structure had an imaginary mode, and in 7 crystals whose lowest mode was at 20i to 73i cm⁻¹, VASP's lay within 9 cm⁻¹ of it."}, "notes": ["The force constants are from frozen waves at 8 distinct wavevectors, on a superlattice that is at least 14 Å across.", "The LO–TO splitting is from Born charges and ε∞ found by perturbation theory in our DFT code with r²SCAN.", "The optical frequencies at Γ are without the shift of the longitudinal modes.", "The zone's boundary is listed only where a wave doubles the cell.", "The dispersion's lines are in the reciprocal axes of the conventional cell, and run from Γ up to the wave that doubles the primitive cell. A point with * is interpolated, which is least sure for the lowest branches, and can make a real mode imaginary. At ζ = 0 the longitudinal modes have their shift for that direction. A mode with * that lies below the lowest calculated one may be the interpolation's own error.", "A negative frequency is an imaginary one.", "Wavevectors q are in the reciprocal axes of the conventional cell.", "The remaining notes are on the crystal's structure and ground state.", "The gap of a halide in r²SCAN+rVV10 is typically 25 to 35% too narrow, by our tests."], "caution": "Some of these results are doubtful; see the notes after them.", "values": {"has_imaginary_modes": true, "most_imaginary_frequency_cm-1": -11, "most_imaginary_at": "q = (1/2, 0, 0)", "highest_frequency_cm-1": 244, "optical_frequencies_at_gamma_cm-1": [-7, -4, 16, 18, 20, 21, 23, 24, 27, 28, 30, 32, 36, 36, 38, 40, 40, 43, 43, 45, 46, 46, 48, 48, 49, 51, 53, 53, 55, 55, 56, 58, 58, 58, 66, 66, 72, 72, 73, 73, 74, 75, 78, 78, 79, 82, 83, 85, 85, 87, 88, 88, 88, 89, 89, 89, 93, 93, 98, 99, 100, 103, 107, 107, 109, 184, 185, 185, 186, 210, 214, 215, 219, 219, 219, 220, 228, 229, 232, 234, 235], "highest_longitudinal_frequency_at_gamma_cm-1": 244, "frequencies_at_zone_boundary_cm-1": {"q = (1/2, 0, 0)": [-11, -11, 19, 19, 20, 20, 25, 25, 27, 27, 29, 29, 32, 32, 37, 37, 39, 39, 42, 42, 44, 44, 45, 45, 47, 47, 48, 48, 52, 52, 53, 53, 55, 55, 57, 57, 66, 66, 67, 67, 70, 70, 72, 72, 73, 73, 77, 77, 80, 80, 84, 84, 87, 87, 88, 88, 90, 90, 91, 91, 98, 98, 99, 99, 108, 108, 115, 115, 184, 184, 186, 186, 211, 211, 219, 219, 219, 219, 221, 221, 234, 234, 240, 240], "q = (0, 0, 1/2)": [8, 8, 9, 9, 14, 14, 17, 17, 23, 23, 29, 29, 30, 30, 36, 36, 36, 36, 39, 39, 41, 41, 44, 44, 46, 46, 49, 49, 52, 52, 55, 55, 57, 57, 57, 57, 63, 63, 69, 69, 73, 73, 74, 74, 76, 76, 80, 80, 82, 82, 86, 86, 88, 88, 89, 89, 90, 90, 92, 92, 98, 98, 100, 100, 105, 105, 108, 108, 185, 185, 185, 185, 212, 212, 219, 219, 219, 219, 229, 229, 230, 230, 234, 234], "q = (1/2, 0, 1/2)": [9, 9, 18, 18, 21, 21, 23, 23, 26, 26, 27, 27, 32, 32, 37, 37, 39, 39, 42, 42, 45, 45, 46, 46, 48, 48, 49, 49, 53, 53, 55, 55, 55, 55, 56, 56, 61, 61, 65, 65, 70, 70, 72, 72, 73, 73, 77, 77, 82, 82, 82, 82, 88, 88, 89, 89, 89, 89, 93, 93, 96, 96, 99, 99, 108, 108, 114, 114, 185, 185, 186, 186, 212, 212, 219, 219, 219, 219, 221, 221, 234, 234, 239, 239], "q = (0, 1/2, 1/2)": [9, 9, 13, 13, 22, 22, 27, 27, 29, 29, 34, 34, 34, 34, 37, 37, 42, 42, 44, 44, 46, 46, 47, 47, 49, 49, 52, 52, 55, 55, 56, 56, 60, 60, 62, 62, 64, 64, 67, 67, 72, 72, 76, 76, 77, 77, 80, 80, 81, 81, 83, 83, 87, 87, 88, 88, 93, 93, 94, 94, 98, 98, 99, 99, 101, 101, 106, 106, 182, 182, 183, 183, 210, 210, 211, 211, 227, 227, 230, 230, 230, 230, 237, 237], "q = (0, 1/2, 0)": [11, 11, 18, 18, 24, 24, 27, 27, 31, 31, 32, 32, 33, 33, 35, 35, 36, 36, 45, 45, 49, 49, 49, 49, 49, 49, 52, 52, 53, 53, 55, 55, 58, 58, 63, 63, 65, 65, 66, 66, 71, 71, 74, 74, 78, 78, 79, 79, 82, 82, 82, 82, 86, 86, 90, 90, 94, 94, 94, 94, 98, 98, 99, 99, 101, 101, 106, 106, 182, 182, 182, 182, 210, 210, 211, 211, 228, 228, 228, 228, 231, 231, 237, 237], "q = (1/2, 1/2, 1/2)": [13, 13, 13, 13, 29, 29, 29, 29, 33, 33, 33, 33, 39, 39, 39, 39, 42, 42, 42, 42, 48, 48, 48, 48, 48, 48, 48, 48, 55, 55, 55, 55, 64, 64, 64, 64, 67, 67, 67, 67, 70, 70, 70, 70, 75, 75, 75, 75, 82, 82, 82, 82, 87, 87, 87, 87, 94, 94, 94, 94, 98, 98, 98, 98, 106, 106, 106, 106, 183, 183, 183, 183, 210, 210, 210, 210, 227, 227, 227, 227, 235, 235, 235, 235], "q = (1/2, 1/2, 0)": [20, 20, 20, 20, 27, 27, 27, 27, 32, 32, 32, 32, 36, 36, 36, 36, 44, 44, 44, 44, 46, 46, 46, 46, 50, 50, 50, 50, 55, 55, 55, 55, 65, 65, 65, 65, 68, 68, 68, 68, 70, 70, 70, 70, 74, 74, 74, 74, 80, 80, 80, 80, 86, 86, 86, 86, 96, 96, 96, 96, 97, 97, 97, 97, 106, 106, 106, 106, 183, 183, 183, 183, 210, 210, 210, 210, 227, 227, 227, 227, 235, 235, 235, 235]}, "dispersion_cm-1": {"(ζ, 0, 0)": {"ζ = 0": [-7, -4, 0, 0, 0, 16, 18, 20, 21, 23, 24, 28, 29, 30, 31, 36, 36, 38, 40, 40, 43, 43, 45, 46, 46, 48, 48, 49, 51, 53, 53, 55, 55, 56, 58, 58, 58, 66, 66, 72, 72, 73, 73, 75, 76, 78, 78, 79, 82, 83, 85, 85, 88, 88, 88, 89, 89, 89, 91, 93, 93, 99, 100, 101, 103, 107, 109, 119, 184, 185, 185, 186, 210, 214, 215, 219, 219, 219, 220, 229, 232, 234, 235, 244], "ζ = 1/4*": [-12, -2, 11, 13, 16, 21, 22, 24, 26, 27, 27, 27, 33, 33, 33, 34, 36, 37, 38, 40, 41, 44, 44, 45, 48, 48, 48, 49, 53, 53, 53, 54, 54, 55, 56, 58, 61, 67, 67, 71, 72, 73, 73, 73, 75, 75, 78, 79, 80, 81, 83, 86, 87, 87, 88, 89, 89, 89, 89, 93, 95, 98, 98, 101, 106, 108, 112, 118, 184, 185, 186, 186, 210, 213, 217, 219, 219, 219, 219, 226, 233, 234, 237, 243], "ζ = 1/3*": [-12, -7, 14, 15, 20, 21, 22, 25, 27, 28, 28, 31, 31, 34, 34, 36, 37, 38, 39, 39, 41, 44, 45, 45, 47, 48, 48, 50, 51, 53, 53, 54, 55, 55, 57, 58, 62, 67, 67, 70, 70, 72, 73, 73, 74, 75, 76, 78, 80, 81, 82, 86, 87, 87, 88, 88, 89, 89, 89, 92, 96, 98, 98, 101, 107, 108, 113, 117, 184, 185, 186, 186, 210, 212, 219, 219, 219, 219, 219, 224, 233, 234, 238, 242], "ζ = 1/2": [-11, -11, 19, 19, 20, 20, 25, 25, 27, 27, 29, 29, 32, 32, 37, 37, 39, 39, 42, 42, 44, 44, 45, 45, 47, 47, 48, 48, 52, 52, 53, 53, 55, 55, 57, 57, 66, 66, 67, 67, 70, 70, 72, 72, 73, 73, 77, 77, 80, 80, 84, 84, 87, 87, 88, 88, 90, 90, 91, 91, 98, 98, 99, 99, 108, 108, 115, 115, 184, 184, 186, 186, 211, 211, 219, 219, 219, 219, 221, 221, 234, 234, 240, 240]}, "(0, ζ, 0)": {"ζ = 0": [-7, -4, 0, 0, 0, 16, 20, 21, 21, 23, 24, 27, 29, 30, 36, 36, 38, 40, 40, 40, 43, 43, 45, 46, 47, 48, 48, 49, 51, 53, 53, 55, 56, 58, 58, 58, 63, 66, 66, 72, 72, 73, 74, 75, 78, 78, 79, 82, 82, 83, 85, 85, 87, 88, 88, 88, 89, 89, 92, 93, 93, 99, 99, 100, 103, 107, 107, 109, 184, 185, 185, 186, 210, 214, 215, 219, 219, 219, 228, 229, 232, 234, 235, 235], "ζ = 1/4*": [4, 11, 12, 17, 18, 23, 24, 24, 24, 28, 29, 30, 32, 35, 36, 37, 37, 40, 41, 44, 44, 45, 46, 48, 48, 49, 50, 51, 53, 53, 55, 55, 55, 57, 58, 59, 64, 65, 66, 70, 72, 73, 73, 76, 77, 77, 79, 81, 82, 82, 83, 84, 87, 87, 87, 90, 91, 91, 95, 95, 96, 99, 99, 100, 101, 104, 105, 108, 183, 184, 184, 184, 209, 212, 213, 215, 223, 224, 228, 230, 232, 233, 233, 237], "ζ = 1/2": [11, 11, 18, 18, 24, 24, 27, 27, 31, 31, 32, 32, 33, 33, 35, 35, 36, 36, 45, 45, 49, 49, 49, 49, 49, 49, 52, 52, 53, 53, 55, 55, 58, 58, 63, 63, 65, 65, 66, 66, 71, 71, 74, 74, 78, 78, 79, 79, 82, 82, 82, 82, 86, 86, 90, 90, 94, 94, 94, 94, 98, 98, 99, 99, 101, 101, 106, 106, 182, 182, 182, 182, 210, 210, 211, 211, 228, 228, 228, 228, 231, 231, 237, 237]}, "(0, 0, ζ)": {"ζ = 0": [-7, -4, 0, 0, 0, 16, 18, 21, 21, 23, 24, 27, 29, 30, 31, 36, 38, 40, 40, 42, 43, 43, 45, 46, 46, 48, 48, 49, 51, 53, 53, 55, 55, 58, 58, 58, 59, 66, 66, 72, 72, 73, 74, 74, 75, 78, 78, 81, 82, 85, 85, 85, 87, 88, 88, 89, 89, 89, 93, 93, 99, 99, 100, 100, 103, 107, 107, 109, 184, 185, 185, 186, 210, 214, 219, 219, 219, 220, 228, 229, 230, 232, 234, 235], "ζ = 1/6*": [-7, 1, 5, 6, 9, 16, 19, 19, 20, 22, 25, 27, 30, 30, 33, 37, 38, 38, 40, 41, 43, 43, 44, 46, 47, 48, 48, 49, 52, 53, 54, 54, 55, 56, 58, 58, 59, 65, 68, 72, 72, 73, 74, 75, 75, 78, 78, 81, 82, 85, 85, 85, 88, 88, 89, 89, 89, 89, 92, 93, 98, 99, 100, 100, 104, 106, 107, 109, 184, 185, 185, 186, 210, 214, 219, 219, 219, 219, 228, 229, 230, 231, 234, 235], "ζ = 1/4*": [-7, 4, 8, 8, 14, 15, 18, 19, 20, 23, 26, 26, 30, 30, 34, 37, 38, 38, 39, 39, 42, 44, 44, 45, 47, 47, 49, 49, 52, 53, 54, 54, 56, 56, 57, 58, 60, 65, 68, 71, 73, 73, 74, 74, 75, 78, 79, 81, 82, 84, 85, 86, 88, 88, 88, 89, 89, 90, 92, 93, 98, 99, 100, 100, 104, 106, 108, 109, 184, 185, 185, 186, 210, 213, 219, 219, 219, 219, 229, 229, 230, 231, 234, 235], "ζ = 1/2": [8, 8, 9, 9, 14, 14, 17, 17, 23, 23, 29, 29, 30, 30, 36, 36, 36, 36, 39, 39, 41, 41, 44, 44, 46, 46, 49, 49, 52, 52, 55, 55, 57, 57, 57, 57, 63, 63, 69, 69, 73, 73, 74, 74, 76, 76, 80, 80, 82, 82, 86, 86, 88, 88, 89, 89, 90, 90, 92, 92, 98, 98, 100, 100, 105, 105, 108, 108, 185, 185, 185, 185, 212, 212, 219, 219, 219, 219, 229, 229, 230, 230, 234, 234]}}, "density_of_states": {"bin_width_cm-1": 20, "percent_of_modes": [5, 16, 20, 16, 18, 5, 0, 0, 0, 5, 5, 9, 0], "percent_imaginary": 0.3}, "mean_frequency_cm-1": null, "zero_point_energy_meV_per_atom": null, "vibrational_entropy_J_per_K_mol_atoms": null, "isochoric_heat_capacity_J_per_K_mol_atoms": null}, "structure": {"cell": {"a": 9.661, "b": 7.488, "c": 13.178}, "sites": [["Rb", "4c", 0.0207, 0.25, 0.1707], ["Rb", "4c", 0.3778, 0.25, 0.9163], ["Zn", "4c", 0.2741, 0.25, 0.5763], ["Br", "4c", 0.0205, 0.25, 0.9082], ["Br", "4c", 0.1849, 0.25, 0.4055], ["Br", "8d", 0.1746, 0.5079, 0.6548]], "relaxed_in": "r²SCAN+rVV10", "starting_structure": "a calculated one from the Materials Project"}, "ground_state": {"method": "r²SCAN+rVV10", "program": "our DFT code", "energy_above_hull_meV_per_atom": 0, "magnetic_order": "none"}, "notes_on_the_results": {"notes": ["There are imaginary modes at 2 of the 8 wavevectors that were calculated. The lowest calculated mode is 11i cm⁻¹ at q = (1/2, 0, 0). It has 89% of its kinetic energy on Br. Br moves furthest. So the crystal would probably distort at 0 K, unless zero-point motion prevents it. Heat can make such a structure stable, which harmonic phonons can't show.", "The sums over the modes don't count as values, since they need every mode to be real. With every imaginary mode, which is 0.3% of all, taken as a real one of the same size, the sums over the zone give a mean frequency of 90 cm⁻¹, a zero-point energy of 16.7 meV per atom, and at 298 K an entropy of 52.6 and a heat capacity of 24.4 J/(K·mol of atoms). The lowest gap in the spectrum runs from 119 to 182 cm⁻¹."]}, "run_times": {"this_property": ["Our DFT code, r²SCAN+rVV10 single point (28 atoms, 16 k-points): 58 s on 4 vCPUs (Intel Xeon).", "Our DFT code, r²SCAN+rVV10 single point, 109 runs: from 8 s (28 atoms, 16 k-points) to 92 s (56 atoms, 8 k-points) on 16 vCPUs, summing to 62 min.", "Our DFT code, r²SCAN DFPT permittivity and Born charges with their ground state (28 atoms, 12 k-points, further k-points of its own for the field's response): 70 s on 16 vCPUs (Intel Xeon).", "phonopy, phonon spectrum and thermal properties from given force constants (28 atoms): 6 s on 4 vCPUs (AMD EPYC).", "phonopy, phonon density of states from given force constants (28 atoms): 3 s on 4 vCPUs (AMD EPYC).", "phonopy, phonon dispersion from given force constants (28 atoms): 2 s on 4 vCPUs (AMD EPYC).", "Together these used 17 vCPU-hours."]}}